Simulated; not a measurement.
{"formula": "SrCuSb", "space_group": "P6_3/mmc", "property": "band gap", "method": {"name": "HSE06, without phonons or spin–orbit coupling, but for the values that name the coupling", "program": "dft", "known_error": "In our tests on 80 compounds of Cu or Ag, HSE06 missed the measured gap by 0.35 eV on average, and was usually too narrow."}, "notes": ["HSE06's band edges were sought on its k-mesh, at points where the ground state's bands lie at or near their edges, and where its own levels pointed to a narrower gap. So a place that symmetry doesn't fix is usually taken from those bands, and is only rough.", "The change that spin–orbit coupling makes to the gap is from HSE06 made self-consistent with it.", "Coordinates of k are in the reciprocal axes of the conventional cell."], "structure": {"cell": {"a": 4.494, "c": 8.807}, "sites": [["Sr", "2a", 0, 0, 0], ["Cu", "2c", "1/3", "2/3", 0.25], ["Sb", "2d", "1/3", "2/3", 0.75]], "relaxed_in": "r²SCAN+rVV10", "starting_structure": "a calculated one from the Materials Project"}, "values": {"band_gap_eV": 0.4, "gap_type": "indirect", "valence_top_at": "Γ", "conduction_bottom_at": "near k = (0.5, 0, 0.28)", "least_direct_gap_eV": 0.99, "least_direct_gap_at": "Γ", "band_gap_with_spin_orbit_eV": 0.22, "least_direct_gap_with_spin_orbit_eV": 0.81}, "ground_state": {"method": "r²SCAN+rVV10", "program": "dft", "energy_above_hull_meV_per_atom": 0, "band_gap_eV": 0.05, "band_gap_with_spin_orbit_eV": 0.0, "magnetic_order": "none"}, "run_times": {"this_property": ["HSE06 single point with band energies, 3 runs (6 atoms): from 9 s (32 k-points, bands at 1 k-point) to 29 s (108 k-points, bands at 3 k-points) on 16 vCPUs (AMD EPYC), summing to 56 s.", "HSE06+SOC single point with band energies (6 atoms, 32 k-points, bands at 1 k-point): 57 s on 16 vCPUs (AMD EPYC).", "Together these used 30 vCPU-minutes."]}}